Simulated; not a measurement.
{"formula": "Na3Sc2AlO6", "space_group": "C2/m", "property": "spin–orbit splittings at the band edges", "method": {"name": "r²SCAN with spin–orbit coupling", "program": "dft", "known_error": "In our tests on 11 semiconductors with no atom heavier than tellurium, r²SCAN's split-off energies were typically 5% under the measured ones (in Carrier and Wei, arXiv:cond-mat/0403409), while its gaps are usually too narrow, and its spin splittings have had only one test against measurement (Sakano et al., arXiv:1205.3005)."}, "notes": ["The bands, and so the gap, were made self-consistent with spin–orbit coupling, with no atom moved.", "The crystal has an inversion, which with time reversal keeps every level twofold, so no band's spins are split.", "Coordinates of k are in the reciprocal axes of the conventional cell.", "The remaining notes are on the crystal's structure and ground state.", "The gap in r²SCAN is typically 20 to 30% too narrow, by our tests."], "values": {"r²SCAN_gap_without_the_coupling_eV": 4.87, "r²SCAN_gap_with_the_coupling_eV": 4.85, "valence_top_at": "Γ", "conduction_bottom_at": "near k = (0.66, 0.01, −0.53)", "valence_spin_splitting_meV": 0, "valence_spin_splitting_coefficient_α_eV_Å": 0, "conduction_spin_splitting_meV": 0, "conduction_spin_splitting_coefficient_α_eV_Å": 0}, "structure": {"cell": {"a": 5.308, "b": 9.201, "c": 5.652, "beta": 108.25}, "sites": [["Na", "2a", 0, 0, 0], ["Na", "4g", 0, 0.3359, 0], ["Sc", "4h", 0, 0.1667, 0.5], ["Al", "2d", 0, 0.5, 0.5], ["O", "4i", 0.2535, 0, 0.6969], ["O", "8j", 0.2229, 0.3434, 0.6997]], "relaxed_in": "r²SCAN", "starting_structure": "a calculated one from the Alexandria database"}, "ground_state": {"method": "r²SCAN", "program": "dft", "energy_above_hull_meV_per_atom": 50, "magnetic_order": "none"}, "notes_on_the_results": {"notes": ["Without the coupling, the valence edge at Γ has three levels within 265 meV. With it, the second pair of levels there lies 28 meV lower than the first, and the third 279 meV lower. The closest fit to one threefold level has a split-off energy of 43 meV. That doesn't count as a value, since unrelated levels can fit so small an energy by chance.", "Without the coupling, the conduction edge isn't a threefold level that lies clear of the other bands, so it gets no split-off energy."]}, "run_times": {"this_property": ["r²SCAN+SOC single point with band energies (12 atoms, 80 k-points, with a search for the band edges over many further k-points): 8 s on 16 vCPUs (Intel Xeon)."]}}